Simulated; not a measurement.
{"material": "P4₂/mnm CrO₂(100) on Pm-3m ScAl₃(100)", "family": "joints between two conductors", "design": {"substrate": "ScAl3", "film": "CrO2", "fit": 1}, "method": "One abrupt interface between two stoichiometric slabs in vacuum, at 0 K, with the film strained to the substrate. Indices are on the axes of each space group's standard setting. Each crystal was relaxed beforehand in r²SCAN+rVV10 in VASP. The learned potential PET-MAD ranked its faces and endings, and with D3 chose the arrangement, and but for magnetic metals and some other magnets set the film's thinning and inner displacements and each slab's far face, which DFT holds as they are. r²SCAN+rVV10 in our DFT code (PAW, 480 eV, dipole correction) relaxed up to 6 Å on each side of the interface, and the same atoms of each slab alone, for up to three pairs of endings. The values are those of the pair with the highest work of separation less the cost of its two cuts, which is the potential's less what the bare slabs gain in DFT.", "check_against_measurements": {"summary": "The works were compared with published values for 30 pairs. The 6 pairs of solid elements, whose values rest on estimated surface energies, were 0.27 J/m² off (root mean square), but the 24 of a metal on a carbide, nitride or boride, mostly measured as liquid drops and then raised by 28% (the median by which the solid metals' calculated surface energies exceed their liquids' measured surface tensions), were 1.3 J/m² too high on average, and their differences hardly beat predicting none (1.15 against 1.26 J/m²). The work functions of 41 faces, nearly all of elements, were 0.31 eV off, and 0.11 eV too low on average. Works between other compounds, and the distance, are unchecked. About a fifth of the library was added after this comparison: most of its magnets, ordered alloys and semimetals, every crystal of over 24 atoms, and those with Pr, Nd or a noble gas.", "properties": {"work of separation": {"bar": "missed, with an error in a change of 1.18 J/m², against a bar of 0.45 and 1.44 for predicting no change", "least_change_taken_as_resolved": "1.45 J/m²"}, "contact potential": {"bar": "missed, with an error in a change of 0.41 eV, against a bar of 0.30 and 0.82 for predicting no change", "least_change_taken_as_resolved": "0.45 eV"}}}, "warnings": ["r²SCAN often makes a magnetic metal's moments too large, as it may CrO₂'s.", "Nothing tests how far the two crystals would react in time, or whether this interface could be grown. Other faces, endings or oxygen contents can give very different values."], "caution": "Some of these results are doubtful; see the notes after them.", "substrate": {"formula": "ScAl3", "space_group": "Pm-3m", "lattice_lengths_A": [4.079, 4.079, 4.079], "face": "(100)", "cells_in_the_ending": 1, "outer_planes_before_relaxing": "Al₂, ScAl at 2.0 Å", "on_the_relaxed_bare_face": "each element's outermost atom lies at a depth of 0.0 Å for Al and 2.1 Å for Sc", "bare_work_function_eV": 4.45}, "film": {"formula": "CrO2", "space_group": "P4_2/mnm", "lattice_lengths_A": [4.406, 4.406, 2.914], "face": "(100)", "cells_in_the_ending": 1, "outer_planes_before_relaxing": "O, Cr at 0.9 Å, O at 1.7 Å, O at 2.2 Å", "on_the_relaxed_bare_face": "each element's outermost atom lies at a depth of 0.0 Å for O and 0.9 Å for Cr", "note": "The lattice lengths are the unstrained crystal's, and the bare levels the strained film's.", "bare_work_function_eV": 6.48}, "fit": "4 cells of CrO₂(100) on 3 of ScAl₃(100), with [001] along [011], in 49.9 Å² and 108 atoms; the film is strained by −1.0% and −1.8% in the plane and +1.6% along its normal", "values": {"work_of_separation_J_per_m2": 3.75, "shortest_distance_across_A": 1.74, "contact_potential_eV": 2.03}, "standard_errors": {}, "definitions": {"work_of_separation_J_per_m2": "The energy to part the interface into two relaxed slabs, with the film still strained.", "shortest_distance_across_A": "The shortest distance between an atom of the substrate and one of the film.", "contact_potential_eV": "The film's work function less the substrate's, on the bare faces that join."}, "search": ["the learned potential PET-MAD, with D3's dispersion, relaxed 32 placings of 2 pairs of endings, and has a work of separation of 2.38 J/m² for this one", "ScAl₃ ends, before relaxing and in one cell of its face, in Al₂, ScAl at 2.0 Å", "CrO₂ ends, before relaxing and in one cell of its face, in O, Cr at 0.9 Å, O at 1.7 Å, O at 2.2 Å", "the potential has no spin, and was given V in place of Cr", "in the search, magnetic CrO₂ kept its bulk's structure throughout"], "other_endings": ["in the same DFT with ScAl₃ ending in ScAl, Al₂ at 2.0 Å, which ranks 0.22 J/m² behind: contact potential +2.71 eV and work of separation 3.53 J/m², with a bare work function of 3.77 eV for ScAl₃ and O–Al nearest across (its joined cell's furthest atom, of Sc, moved 0.89 Å)"], "bonding": "shortest distance across 1.74 Å (O–Al, the film's atom first); contacts within 1.17 times their covalent radii and 0.7 Å of both atoms' shortest: O–Al 16.0 per nm² at 1.74–1.87 Å", "magnetism": ["bulk CrO₂ is ferromagnetic, with 2.3 µB on Cr and 2.0 µB for each formula unit, which came lowest from 7 collinear starts in VASP's r²SCAN before it was relaxed, by 91 meV for each magnetic atom; longer and non-collinear orders weren't tried, and the real crystal's may differ", "in our DFT code's spheres, which differ from VASP's, its magnetic atoms nearest the interface have 2.1 to 2.2 µB on Cr, against 1.6 µB on Cr at the bare face; inside the slab they have 1.8 µB on Cr", "with spins started as in the bulk, the joined cell has 52.6 µB, and its parts 48.0"], "moments_of_the_structures_atoms_bohr_magnetons": [0.0, -0.0, -0.0, -0.0, -0.0, -0.0, -0.0, 0.0, -0.02, -0.0, 0.0, -0.0, -0.01, -0.0, -0.0, -0.0, -0.01, -0.0, -0.0, -0.0, -0.01, -0.01, -0.0, 0.0, 0.0, -0.0, -0.0, -0.0, -0.0, -0.0, 0.0, -0.0, -0.01, -0.0, -0.0, -0.0, -0.26, 1.91, -0.09, -0.1, 1.84, -0.11, -0.1, 1.85, -0.1, -0.09, 1.85, -0.08, -0.1, 2.0, -0.05, 0.02, 2.2, 0.02, -0.26, 1.91, -0.09, -0.1, 1.84, -0.11, -0.11, 1.84, -0.1, -0.1, 1.85, -0.09, -0.08, 1.88, -0.08, -0.02, 2.12, 0.02, -0.26, 1.91, -0.09, -0.1, 1.84, -0.11, -0.1, 1.85, -0.09, -0.09, 1.86, -0.08, -0.09, 2.0, -0.03, 0.02, 2.08, 0.02, -0.26, 1.91, -0.09, -0.1, 1.84, -0.11, -0.1, 1.84, -0.1, -0.1, 1.84, -0.09, -0.07, 1.88, -0.06, -0.02, 2.17, 0.02], "structure": {"cell_A": [[4.079, 4.079, 0.0], [-8.159, 4.079, 0.0], [0.0, 0.0, 38.4]], "symbols": "Sc Al Al Al Sc Al Al Al Sc Al Al Al Sc Al Al Al Sc Al Al Al Sc Al Al Al Sc Al Al Al Sc Al Al Al Sc Al Al Al O Cr O O Cr O O Cr O O Cr O O Cr O O Cr O O Cr O O Cr O O Cr O O Cr O O Cr O O Cr O O Cr O O Cr O O Cr O O Cr O O Cr O O Cr O O Cr O O Cr O O Cr O O Cr O O Cr O O Cr O", "substrate_atoms": 36, "positions_from_the_learned_potential_A": [[-4.08, 4.08, 6.89], [-2.04, 6.12, 6.87], [-4.08, 6.12, 8.9], [-2.04, 4.09, 8.9], [-4.08, 4.08, 10.97], [-2.04, 6.12, 10.96], [-4.06, 6.11, 13.01], [-2.04, 4.08, 13.01], [-4.01, 4.01, 15.04], [-2.05, 6.13, 15.16], [-4.22, 6.15, 16.91], [-1.85, 3.96, 17.61], [-0.0, 0.0, 6.89], [2.04, 2.04, 6.87], [0.0, 2.04, 8.9], [-6.12, 4.09, 8.9], [-0.0, 0.0, 10.97], [2.04, 2.04, 10.96], [-0.02, 2.05, 12.99], [-6.11, 4.06, 13.01], [-0.02, 0.02, 14.99], [-6.12, 6.12, 14.9], [0.13, 2.06, 16.98], [-6.15, 4.22, 16.91], [-0.0, 4.08, 6.89], [-2.04, 2.04, 6.87], [-4.08, 2.04, 8.9], [2.04, 4.09, 8.9], [-0.0, 4.08, 10.97], [-2.04, 2.04, 10.96], [-4.08, 2.04, 13.01], [2.03, 4.1, 12.99], [-0.04, 4.12, 15.0], [-2.02, 2.02, 15.13], [0.12, 5.93, 17.61], [2.02, 3.95, 16.98], [-3.22, 3.22, 31.53], [0.44, 5.68, 30.65], [-2.01, 2.02, 29.77], [-4.56, 2.53, 29.3], [-4.15, 4.15, 28.41], [1.37, 4.75, 27.53], [-3.22, 3.22, 27.06], [0.44, 5.68, 26.18], [-2.01, 2.02, 25.29], [-4.56, 2.53, 24.82], [-4.15, 4.15, 23.94], [1.37, 4.75, 23.06], [-3.22, 3.22, 22.58], [0.44, 5.68, 21.7], [-2.01, 2.02, 20.82], [-4.56, 2.53, 20.35], [-4.15, 4.15, 19.46], [1.37, 4.75, 18.58], [-0.16, 0.16, 31.53], [-4.66, 6.7, 30.65], [-3.03, 7.11, 29.77], [2.58, 3.55, 29.3], [-1.09, 1.09, 28.41], [-3.73, 5.77, 27.53], [-0.16, 0.16, 27.06], [-4.66, 6.7, 26.18], [-3.03, 7.11, 25.29], [2.58, 3.55, 24.82], [-1.09, 1.09, 23.94], [-3.73, 5.77, 23.06], [-0.16, 0.16, 22.58], [-4.66, 6.7, 21.7], [-3.03, 7.11, 20.82], [2.58, 3.55, 20.35], [-1.09, 1.09, 19.46], [-3.73, 5.77, 18.58], [-1.18, 5.26, 31.53], [-1.6, 3.64, 30.65], [0.03, 4.06, 29.77], [-2.52, 4.57, 29.3], [-2.11, 6.19, 28.41], [-0.67, 2.71, 27.53], [-1.18, 5.26, 27.06], [-1.6, 3.64, 26.18], [0.03, 4.06, 25.29], [-2.52, 4.57, 24.82], [-2.11, 6.19, 23.94], [-0.67, 2.71, 23.06], [-1.18, 5.26, 22.58], [-1.6, 3.64, 21.7], [0.03, 4.06, 20.82], [-2.52, 4.57, 20.35], [-2.11, 6.19, 19.46], [-0.67, 2.71, 18.58], [1.88, 2.2, 31.53], [-6.7, 4.66, 30.65], [-5.07, 5.08, 29.77], [0.54, 1.51, 29.3], [0.95, 3.13, 28.41], [-5.77, 3.73, 27.53], [1.88, 2.2, 27.06], [-6.7, 4.66, 26.18], [-5.07, 5.08, 25.29], [0.54, 1.51, 24.82], [0.95, 3.13, 23.94], [-5.77, 3.73, 23.06], [1.88, 2.2, 22.58], [-6.7, 4.66, 21.7], [-5.07, 5.08, 20.82], [0.54, 1.51, 20.35], [0.95, 3.13, 19.46], [-5.77, 3.73, 18.58]], "relaxed_positions_A": [[-4.08, 4.08, 6.89], [-2.04, 6.12, 6.87], [-4.08, 6.12, 8.9], [-2.04, 4.09, 8.9], [-4.08, 4.08, 10.97], [-2.04, 6.12, 10.96], [-4.06, 6.11, 13.0], [-2.04, 4.08, 13.04], [-4.03, 4.03, 15.06], [-2.08, 6.16, 15.1], [-4.22, 6.15, 17.0], [-1.71, 3.76, 18.27], [-0.0, 0.0, 6.89], [2.04, 2.04, 6.87], [0.0, 2.04, 8.9], [-6.12, 4.09, 8.9], [-0.0, 0.0, 10.97], [2.04, 2.04, 10.96], [-0.02, 2.05, 13.01], [-6.11, 4.05, 13.0], [0.0, -0.0, 14.99], [-6.11, 6.11, 14.92], [0.16, 2.03, 16.95], [-6.14, 4.21, 16.99], [-0.0, 4.08, 6.89], [-2.04, 2.04, 6.87], [-4.08, 2.04, 8.9], [2.04, 4.09, 8.9], [-0.0, 4.08, 10.97], [-2.04, 2.04, 10.96], [-4.08, 2.04, 13.04], [2.03, 4.11, 13.01], [-0.06, 4.14, 15.09], [-2.01, 2.01, 15.16], [0.32, 5.79, 18.28], [2.05, 3.93, 16.95], [-3.0, 3.01, 31.67], [0.66, 5.46, 30.79], [-1.8, 1.8, 29.91], [-4.35, 2.31, 29.44], [-3.93, 3.93, 28.55], [1.58, 4.54, 27.67], [-3.0, 3.01, 27.2], [0.66, 5.46, 26.32], [-1.8, 1.8, 25.43], [-4.35, 2.31, 24.96], [-3.93, 3.94, 24.11], [1.54, 4.58, 23.22], [-3.07, 3.07, 22.62], [0.66, 5.46, 21.85], [-1.78, 1.79, 20.97], [-4.23, 2.2, 20.02], [-4.08, 4.08, 19.52], [1.63, 4.58, 18.58], [0.06, -0.05, 31.67], [-4.44, 6.48, 30.79], [-2.82, 6.9, 29.91], [2.79, 3.33, 29.44], [-0.87, 0.87, 28.55], [-3.51, 5.56, 27.67], [0.06, -0.05, 27.2], [-4.44, 6.48, 26.32], [-2.82, 6.9, 25.43], [2.79, 3.33, 24.96], [-0.89, 0.89, 24.09], [-3.54, 5.59, 23.28], [0.02, -0.02, 22.7], [-4.42, 6.45, 21.93], [-2.75, 6.83, 21.09], [2.92, 3.21, 20.37], [-0.84, 0.84, 19.79], [-3.63, 5.73, 18.58], [-0.96, 5.05, 31.67], [-1.38, 3.42, 30.79], [0.24, 3.84, 29.91], [-2.31, 4.35, 29.44], [-1.89, 5.97, 28.55], [-0.45, 2.5, 27.67], [-0.96, 5.05, 27.2], [-1.38, 3.42, 26.32], [0.24, 3.84, 25.43], [-2.31, 4.35, 24.96], [-1.9, 5.98, 24.11], [-0.5, 2.55, 23.22], [-1.03, 5.11, 22.61], [-1.38, 3.43, 21.85], [0.27, 3.82, 20.93], [-2.19, 4.24, 20.01], [-2.06, 6.14, 19.59], [-0.5, 2.45, 18.58], [2.09, 1.99, 31.67], [-6.48, 4.44, 30.79], [-4.86, 4.86, 29.91], [0.75, 1.29, 29.44], [1.17, 2.91, 28.55], [-5.55, 3.52, 27.67], [2.09, 1.99, 27.2], [-6.48, 4.44, 26.32], [-4.86, 4.86, 25.43], [0.75, 1.29, 24.96], [1.15, 2.93, 24.1], [-5.58, 3.55, 23.28], [2.06, 2.02, 22.7], [-6.44, 4.42, 21.93], [-4.79, 4.79, 21.06], [0.88, 1.17, 20.37], [1.23, 2.86, 19.72], [-5.73, 3.63, 18.58]], "largest_force_eV_per_A": 0.051}, "notes_on_the_results": {"warnings": ["The joined cell has rearranged, moving an atom of Al in ScAl₃ by 1.3 Å, and another search could end elsewhere."]}, "run_times": ["structure search with the learned potential PET-MAD and D3 (108 atoms): 127 s on 16 vCPUs (AMD EPYC).", "r²SCAN+rVV10 relaxation of a slab in our DFT code, 7 runs (36 to 108 atoms): 39 to 2,164 s each on 16 vCPUs (Intel Xeon).", "r²SCAN+rVV10 single point of a slab in our DFT code, 5 runs (36 to 108 atoms): 37 to 1,023 s each on 16 vCPUs (Intel Xeon)."]}